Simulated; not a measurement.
{"formula": "PdAuGa", "space_group": "P-62m", "property": "Mössbauer parameters", "of": {"nucleus": "197Au"}, "method": {"name": "r²SCAN", "program": "dft", "known_error": "Those of linear gold(I) were 11 to 38% too small, and those of square-planar gold(III) up to 1.9 mm/s off, most of all where the measured one is near zero."}, "notes": ["Spin–orbit coupling is left out, which can move the gradients at and beside Au. In our tests it moved some heavy elements' by next to nothing, and Bi's in Bi₂Se₃ by over half."], "structure": {"cell": {"a": 6.948, "c": 3.394}, "sites": [["Pd", "3f", 0.2757, 0, 0], ["Au", "3g", 0.6138, 0, 0.5], ["Ga", "1b", 0, 0, 0.5], ["Ga", "2c", "1/3", "2/3", 0]], "relaxed_in": "r²SCAN", "starting_structure": "a calculated one from the Alexandria database"}, "values": {"sites": {"Au": {"isomer_shift_mm_per_s": null, "quadrupole_splitting_mm_per_s": -1.11, "Vzz_1e21_V_per_m2": -10.1, "asymmetry": 0.49, "Vzz_axis": "at right angles to c (towards a neighbouring Ga)"}}}, "ground_state": {"method": "r²SCAN", "program": "dft", "energy_above_hull_meV_per_atom": 0, "magnetic_order": "none"}, "notes_on_the_results": {"notes": ["The parameters are for atoms at rest. Velocities are for the γ ray of 77.3 keV. The splitting has the sign of eQVzz, for the ground level's tabulated quadrupole moment Q of +547 mb (Stone, IAEA, INDC(NDS)-0833, 2021).", "At Au the isomer shift comes out as +0.69 mm/s.", "By Löwdin's projections in the DFT code, Au's d orbitals hold 9.64 electrons, and dxy + dx²−y² − (dxz + dyz)/2 − dz² is −0.01, with z along the axis of Vzz. These counts move charge from anions to cations, so they compare only between sites with like neighbours, and to about 0.03 electron. A positive imbalance makes Vzz more positive, but uneven p orbitals, which aren't counted, often outweigh it.", "The isomer shift is against a source in Pt, from the density at the nucleus by a straight line that is fitted to the measured shifts of 12 sites. It misses those by nearly a fifth of their range, so the shift isn't given as a value."]}, "run_times": {"this_property": ["r²SCAN single point with electric field gradients (9 atoms, 3,456 k-points): 83 s on 4 vCPUs (Intel Xeon).", "r²SCAN single point with electric field gradients on a coarser k-mesh as a check (9 atoms, 1,539 k-points): 69 s on 4 vCPUs (Intel Xeon).", "r²SCAN single point (9 atoms, 735 k-points): 31 s on 4 vCPUs (AMD EPYC).", "Together these used 12 vCPU-minutes."]}}